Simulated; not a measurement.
{"formula": "La6Ge3SeS2", "space_group": "C2/m", "property": "electric field gradients and quadrupole couplings", "method": {"name": "r²SCAN+rVV10", "program": "dft", "known_error": "In our tests on 74 crystals, 83 quadrupole couplings of various elements lay typically 10% from the measured ones, and within 25% four times in five, though small ones can be far off."}, "notes": ["The gradients are for atoms at rest. Vzz is the tensor's principal value of largest size. A coupling is the size of eQVzz/h, for the isotope's tabulated quadrupole moment Q (Stone, IAEA, INDC(NDS)-0833, 2021). A site's number counts its element's sites in the structure's order."], "caution": "Some of these results are doubtful; see the notes after them.", "values": {"sites": {"La1": {"Vzz_1e21_V_per_m2": 1.24, "asymmetry": 0.0, "Vzz_axis": "at 53° to its shortest bond (to Ge)", "isotope": "139La", "quadrupole_coupling_size_MHz": 6.15, "highest_NQR_line_MHz": 1.32}, "La2": {"Vzz_1e21_V_per_m2": 1.09, "asymmetry": 0.82, "Vzz_axis": "at 71° to its shortest bond (to Ge)", "isotope": "139La", "quadrupole_coupling_size_MHz": 5.41, "highest_NQR_line_MHz": 1.08}, "La3": {"Vzz_1e21_V_per_m2": 1.23, "asymmetry": 0.37, "Vzz_axis": "at 73° to its shortest bond (to Ge)", "isotope": "139La", "quadrupole_coupling_size_MHz": 6.12, "highest_NQR_line_MHz": 1.29}, "Ge1": {"Vzz_1e21_V_per_m2": -0.69, "asymmetry": 0.35, "isotope": "73Ge", "quadrupole_coupling_size_MHz": 3.27, "highest_NQR_line_MHz": 0.539}, "Ge2": {"Vzz_1e21_V_per_m2": -0.34, "asymmetry": 0.94, "isotope": "73Ge", "quadrupole_coupling_size_MHz": 1.63, "highest_NQR_line_MHz": 0.251}, "Se": {"Vzz_1e21_V_per_m2": -3.1, "asymmetry": 0.27}, "S": {"Vzz_1e21_V_per_m2": -1.35, "asymmetry": 0.12, "isotope": "33S", "quadrupole_coupling_size_MHz": 2.27, "highest_NQR_line_MHz": 1.14}}}, "structure": {"cell": {"a": 18.856, "b": 4.339, "c": 8.649, "beta": 102.88}, "sites": [["La", "4i", 0.1665, 0, 0.0835], ["La", "4i", 0.1692, 0, 0.584], ["La", "4i", 0.4997, 0, 0.2436], ["Ge", "2a", 0, 0, 0], ["Ge", "4i", 0.3339, 0, 0.6678], ["Se", "2c", 0, 0, 0.5], ["S", "4i", 0.3328, 0, 0.1661]], "relaxed_in": "r²SCAN+rVV10", "starting_structure": "a calculated one from the Alexandria database"}, "ground_state": {"method": "r²SCAN+rVV10", "program": "dft", "energy_above_hull_meV_per_atom": 32, "magnetic_order": "none"}, "notes_on_the_results": {"notes": ["At Ge1, Ge2, Se and S, a coarser mesh of k-points may change the gradient by up to a quarter, or by 0.04 × 10²¹ V/m² where it is small.", "Where the asymmetry is near 1, Vzz's sign and axis say little.", "The remaining notes are on the crystal's structure and ground state.", "The ground state's bands, in r²SCAN+rVV10, touch or overlap only slightly, and that functional can close a real gap."]}, "run_times": {"this_property": ["r²SCAN+rVV10 single point with electric field gradients, 2 runs (12 atoms): 21 s (288 k-points) and 36 s (648 k-points) on 16 vCPUs (AMD EPYC)."]}}